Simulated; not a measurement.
{"formula": "Zn2SnO4", "space_group": "P4_122", "property": "a dopant's or impurity's charge states, levels and formation energy", "of": {"defect": "As on Sn's site"}, "series": ["Guests on Sn's site in Zn2SnO4 (P4_122)", "As on Sn's site in different crystals"], "results": {"r²SCAN": {"method": {"name": "r²SCAN supercell at one k-point, searched from several starting structures in PBEsol, corrected for its size, and set against HSE06's band edges, with the energies of the states that are stable or nearly so from a larger supercell of 280 atoms", "program": "VASP 6.6.1 for the supercells and the alignment of the band edges, and our DFT code for the host's permittivities, gap in HSE06 and competing phases, with our own scripts for the search, the relaxations and the size correction", "known_error": "As it's run here, 16 levels of single donors were 0.12 eV from measured ones on average, or 39% of their mean depth. It gave no value for 4 more, which may be the harder ones. The tests of the method as it's run here weren't blind: the calculation, and our rules for which values count, were refined after results on those cases had been seen, though nothing was fitted to them. With earlier builds and no larger supercell, a blind test missed our pass mark on 20 donors, whose depths were 0.15 eV from measured ones on average (75% of the mean depth). Formation energies were checked only for 8 interstitial 3d metals in Si, and were 0.43 eV (16%) from measured ones on average, and mostly too low.", "formation_energies": "They are VASP's, all raised by 0.07 eV, which is our DFT code's difference from it on single points at a charge of +1, each with its own elements. That is because VASP's PAW files here are lighter."}, "values": {"host_band_gap_in_HSE06_eV": 3.27, "stable_charges": [1, 0], "further_charges_may_be_stable": true, "transition_levels": [{"charges": "+1/0", "above_valence_band_eV": null, "below_conduction_band_eV": null}], "formation_energy_with_fermi_level_at_valence_band_top_eV": {"+1": -2.12, "0": null, "-1": 4.42}, "formation_energy_with_fermi_level_in_mid_gap_eV": -0.48, "growth_for_these_energies": {"favours_the_defect": "most", "chemical_potentials_from_elements_at_0_K_eV": {"As": -1.03, "Sn": -2.42}, "in_equilibrium_with": ["the phases into which the crystal would decompose, in its place", "solid Zn₃As₂O₆ from the Materials Project", "solid Zn₇O₂(AsO₆)(AsO₄) (structure by analogy)", "solid ZnO from the Materials Project", "solid SnO₂ from the Materials Project"]}, "unpaired_electrons": {"+1": 0, "0": 1}}, "bader_charges": {"method": "Bader's partition of r²SCAN's density in our DFT code, on VASP's structures and spins, in units of e. They are usually much smaller than formal charges.", "by_the_cell's_charge": {"+1": {"guest": 2.79, "atom_that_it_replaces": 2.53, "nearest_neighbours": [{"element": "O", "count": 6, "mean_charge": -1.26, "in_the_perfect_crystal": -1.31}]}}}, "second_code": {"method": "Our DFT code repeated the stable states in r²SCAN as single points on VASP's structures and spins, with its own PAW files and its own energies of the elements. It then searched each for a lower electronic state, with the spin free and the atoms held. The structures, the band edges, any change in a larger supercell and any hydrogen-like estimate are taken from the first calculation, so those aren't checked. For a localised carrier only the closed shell at its structure was repeated, since its energy is taken from that.", "formation_energy_from_the_elements_in_mid_gap": {"VASP_eV": 0.83, "dft_eV": 0.91, "difference_as_percent": 8.9}, "search_by_charge": {"+1": "It found no state more than 0.05 eV lower."}}}, "HSE06": {"method": {"name": "HSE06 supercell at one k-point, with the atoms relaxed from where r²SCAN left them after a search in PBEsol, and corrected for its size, with r²SCAN's changes of energy in a larger supercell of 280 atoms", "program": "Our DFT code, after the semilocal runs in VASP 6.6.1, with our own scripts for the search, the relaxations and the size correction", "known_error": "As it's run here, 19 levels of single donors were 0.10 eV from measured ones on average, or 32% of their mean depth. It gave no value for 1 more, which may be the harder ones. The tests of the method as it's run here weren't blind: the calculation, and our rules for which values count, were refined after results on those cases had been seen, though nothing was fitted to them. With an earlier build of VASP, no larger supercell and the atoms held, a blind test missed our pass mark on 20 donors, whose depths were 0.13 eV from measured ones on average (59% of the mean depth)."}, "values": {"host_band_gap_eV": 3.31, "stable_charges": [1, 0], "further_charges_may_be_stable": true, "transition_levels": [{"charges": "+1/0", "rests_on": "a hydrogen-like model with r²SCAN's band mass", "above_valence_band_eV": 3.28, "below_conduction_band_eV": 0.03, "kind": "shallow donor"}]}}, "DD-RSH-CAM": {"method": {"name": "DD-RSH-CAM supercell at one k-point, with the atoms relaxed from where r²SCAN left them after a search in PBEsol, and corrected for its size, with r²SCAN's changes of energy in a larger supercell of 280 atoms", "program": "Our DFT code, after the semilocal runs in VASP 6.6.1, with our own scripts for the search, the relaxations and the size correction", "known_error": "As it's run here, 20 levels of single donors were 0.15 eV from measured ones on average, or 50% of their mean depth, and mostly too deep. The tests of the method as it's run here weren't blind: the calculation, and our rules for which values count, were refined after results on those cases had been seen, though nothing was fitted to them. With an earlier build of VASP, no larger supercell and the atoms held, a blind test missed our pass mark on 17 donors, whose depths were 0.19 eV from measured ones on average (79% of the mean depth)."}, "values": {"host_band_gap_eV": 4.78, "stable_charges": [1, -1], "further_charges_may_be_stable": true, "transition_levels": [{"charges": "+1/-1", "above_valence_band_eV": 4.62, "below_conduction_band_eV": 0.16}]}}}, "agreement": "The functionals r²SCAN, HSE06 and DD-RSH-CAM agree that this defect can turn positive (a donor level), but not on whether it can also turn negative (an acceptor level): in r²SCAN and HSE06 it is stable at a charge of +1 and 0; in DD-RSH-CAM at +1 and −1. A level counts here however deep it is, and needn't dope the crystal. Further charges may be stable in each. No level has a value in two of them. Levels that aren't settled in r²SCAN are left out of this comparison, and may differ more. These results aren't independent: the hybrids start from r²SCAN's structures and spins, or from each other's, and try no other charge, and r²SCAN takes HSE06's band edges.", "formation_energy_from_the_elements_in_mid_gap": {"about": "The guest comes from its element at 0 K, and any atom that it replaces returns to its own, so no compound limits their chemical potentials. The Fermi level is in the middle of HSE06's gap, and each method has its own lowest charge there. The elements have r²SCAN's structures and magnetic orders in each method, but for weak moments and moves worth under 0.05 eV, and any change that r²SCAN found in a larger supercell is added in each. Unless it's noted otherwise, the r²SCAN and rev-vdW-DF2 values are VASP's, shifted by our DFT code's difference from it on single points in r²SCAN. The HSE06 value comes from the same code and supercells as its levels, with no dispersion forces. The rev-vdW-DF2 value comes from single points in VASP on r²SCAN's structures and spins, at each charge within 0.5 eV of the lowest in r²SCAN. HSE06's and rev-vdW-DF2's formation energies haven't been checked against measurements.", "r²SCAN": {"program": "VASP, shifted towards our DFT code", "charge": 1, "energy_eV": 0.91}, "HSE06": {"program": "our DFT code", "charge": 1, "energy_eV": 0.59, "by_charge_with_fermi_level_at_valence_band_top_eV": {"+1": -1.06}}, "rev-vdW-DF2": {"program": "VASP, shifted towards our DFT code", "charge": 1, "energy_eV": 0.64}, "agreement": {"on_the_sign": "they agree", "spread_eV": 0.32, "spread_as_percent_of_the_mean_size": 45}}, "explaining_quantities": {"about": "These are for the first supercell, and the charges that came out stable, except those whose energy is only an estimate. Each functional relaxes from the last one's structure, and stops once it's predicted to gain under 8 meV more (16 in r²SCAN, after its first step), so distances may be a few hundredths of an Å off its own minimum, or still the last one's. One k-point can split bonds that should be equal, by as much as 6% for a soft centre in a narrow gap, and so a splitting of that size doesn't show a real distortion. A guest's move off its site may be false too. Orbitals are Kohn–Sham ones at the supercell's one k-point, which misses the band edges, and count from that functional's own valence-band top with no correction for the cell's charge, so they aren't transition levels. The nearest atoms needn't all be bonded.", "host_band_edges_on_r²SCAN's_structure_with_the_mean_potentials_aligned": {"r²SCAN": {"valence_band_top_eV": 0.0, "conduction_band_bottom_eV": 2.01}, "HSE06": {"valence_band_top_eV": -0.96, "conduction_band_bottom_eV": 2.31}}, "host_static_permittivity_in_r²SCAN_principal_values": [10.9, 10.9, 10.9], "r²SCAN": {"moments_and_shares": "within VASP's atomic spheres", "nearest_atoms_of_the_replaced_atom_Å": {"O": [2.04, 2.04, 2.08, 2.08, 2.11, 2.11]}, "by_charge": {"+1": {"nearest_atoms_Å": {"O": [1.83, 1.83, 1.88, 1.88, 1.92, 1.92]}, "guest_off_its_site_Å": 0.04, "largest_move_of_a_host_atom_Å": 0.24, "the_cell's_moment_μB": 0, "highest_filled_orbital": {"eV": -0.08, "percent_on_the_guest": 0}, "lowest_empty_orbital": {"eV": 2.59, "percent_on_the_guest": 4}}, "0": {"is_settled": false, "nearest_atoms_Å": {"O": [1.85, 1.85, 2.01, 2.02, 2.19, 2.2]}, "guest_off_its_site_Å": 0.08, "largest_move_of_a_host_atom_Å": 0.14, "percent_of_the_trapped_carrier_on_the_guest": 27}}}, "HSE06": {"moments_and_shares": "Hirshfeld's and Voronoi's, in our DFT code", "nearest_atoms_of_the_replaced_atom_Å": {"O": [2.03, 2.03, 2.07, 2.07, 2.1, 2.1]}, "by_charge": {"+1": {"nearest_atoms_Å": {"O": [1.82, 1.82, 1.87, 1.87, 1.91, 1.91]}, "guest_off_its_site_Å": 0.03, "largest_move_of_a_host_atom_Å": 0.23, "the_cell's_moment_μB": 0, "highest_filled_orbital": {"eV": -0.06, "percent_on_the_guest": 0}, "lowest_empty_orbital": {"eV": 3.91, "percent_on_the_guest": 2}}}}, "DD-RSH-CAM": {"moments_and_shares": "Hirshfeld's and Voronoi's, in our DFT code", "nearest_atoms_of_the_replaced_atom_Å": {"O": [2.01, 2.02, 2.06, 2.06, 2.09, 2.09]}, "by_charge": {"+1": {"nearest_atoms_Å": {"O": [1.81, 1.81, 1.85, 1.85, 1.89, 1.89]}, "guest_off_its_site_Å": 0.04, "largest_move_of_a_host_atom_Å": 0.24, "the_cell's_moment_μB": 0, "highest_filled_orbital": {"eV": -0.04, "percent_on_the_guest": 0}, "lowest_empty_orbital": {"eV": 5.41, "percent_on_the_guest": 1}}, "-1": {"nearest_atoms_Å": {"O": [1.79, 1.8, 2.11, 2.23, 2.59, 2.59]}, "guest_off_its_site_Å": 0.22, "largest_move_of_a_host_atom_Å": 0.37, "the_cell's_moment_μB": 0, "highest_filled_orbital": {"eV": 2.51, "percent_on_the_guest": 30}, "lowest_empty_orbital": {"eV": 5.68, "percent_on_the_guest": 1}}}}}, "structure": {"host": {"relaxed_in": "r²SCAN", "relaxed_by": "our DFT code", "cell": {"a": 6.133, "c": 8.615}, "sites": [["Zn", "4a", 0, 0.225, 0], ["Zn", "4c", 0.2538, 0.2538, 0.375], ["Sn", "4b", 0.5, 0.2339, 0], ["O", "8d", 0.0103, 0.2554, 0.7561], ["O", "8d", 0.2574, 0.4776, 0.9901]], "starting_structure": "a calculated one from the Alexandria database"}, "defect_in_r²SCAN": {"supercell_vectors_Å": [[6.133, 6.133, -8.615], [6.133, -6.133, -8.615], [-6.133, 6.133, -8.615]], "the_16_nearest_atoms_from_the_guest_by_charge_Å": {"+1": [["O", 1.32, -1.26, 0.0], ["O", -1.33, -1.26, -0.01], ["O", 0.07, 0.09, 1.87], ["O", -0.07, 0.09, -1.88], ["O", -1.35, 1.36, -0.05], ["O", 1.35, 1.36, 0.04], ["Zn", 3.05, -0.1, -0.02], ["Zn", -3.06, -0.1, 0.01], ["Zn", 1.65, -1.48, 2.13], ["Zn", -1.66, -1.48, -2.14], ["Sn", 1.59, 1.58, 2.12], ["Sn", -1.61, 1.58, -2.13], ["Zn", -1.48, -3.01, 1.07], ["Zn", 1.47, -3.01, -1.09], ["Zn", -1.54, 0.09, 3.21], ["Zn", 1.54, 0.09, -3.22]], "0, not settled": [["O", 1.38, -1.23, 0.02], ["O", -1.38, -1.23, -0.02], ["O", -0.13, 0.18, -2.0], ["O", 0.13, 0.18, 2.01], ["O", 1.53, 1.57, 0.07], ["O", -1.54, 1.57, -0.07], ["Zn", 3.04, 0.06, -0.01], ["Zn", -3.04, 0.06, 0.02], ["Zn", 1.67, -1.34, 2.17], ["Zn", -1.67, -1.34, -2.16], ["Sn", -1.61, 1.71, -2.11], ["Sn", 1.61, 1.7, 2.12], ["Zn", -1.49, -2.91, 1.09], ["Zn", 1.49, -2.92, -1.09], ["Zn", 1.5, 0.2, -3.21], ["Zn", -1.51, 0.2, 3.21]]}}}, "notes": {"on all the methods": ["Charges from +1 to −1 were calculated, in a supercell of 112 atoms whose images lie 12.2 Å apart. There, at one mean-value k-point, away from Γ, VASP relaxed 32 defect structures with PBEsol, and then, with r²SCAN, the best at each charge that the defect held. A relaxation stops, often at its first step in the second functional, once it is predicted to gain under 4 meV more in the first or 8 meV in the second (16 after its first step), and that gain is counted. One that runs out of steps may have up to 50 meV left. The size correction (after Kumagai and Oba) uses a static permittivity of 10.9. Of the structures in PBEsol, 16 began from random distortions, at charges of +1 and −1, and five of these came to no usable end. Where PBEsol left other forms near the best there, the lowest few were relaxed in r²SCAN too. Last, two in PBEsol began from the best structure of a nearby charge. That stage found no clearly lower state that is counted.", "Only the nearest neighbours are listed, so longer bonds may be left out.", "Every value leaves out spin–orbit coupling, which in r²SCAN hardly changes the host's gap.", "The host was relaxed with its symmetry kept. On a coarser k-mesh that both codes took, VASP's gap with the supercell's PAW files differs from our DFT code's in HSE06 by −0.052 eV (−1.6%), and in DD-RSH-CAM by −0.070 eV (−1.5%). The conduction-band bottom is set by our DFT code's gap, so depths below it from VASP's cells would change by as much against VASP's own.", "DD-RSH-CAM's share of exact exchange comes from the electronic permittivity in r²SCAN, and wasn't made self-consistent. Fitted to the screening in the random-phase approximation on r²SCAN's bands, its inverse range is 1.46 Å⁻¹.", "The search can still miss a lower structure. In 91 settled defects of a random sample, twelve further random starting structures at each charge that they held lowered the least energy at some Fermi level by over 0.1 eV in 11, in r²SCAN's first supercell. The median of those falls was 0.4 eV (17% of the gap), and the largest 1.9 eV. Counting unstable charges too, 27 of 424 states fell by over 0.1 eV. This record's values include no such further random structures.", "To scale any error here, 0.1 eV is 3.1% of this crystal's gap in HSE06. The tests and other runs of ours that the methods' notes cite mostly used earlier builds of the programs."], "on r²SCAN": ["Aligned by the mean electrostatic potential, HSE06's valence-band top lies 0.96 eV below r²SCAN's, and its conduction-band bottom 0.30 eV above r²SCAN's, whose gap is 2.01 eV with the supercell's settings. Unless it is said below, a deep level stays put while those edges move, so its depth changes by that edge's shift.", "With r²SCAN, VASP also relaxed the states that are stable or nearly so in a larger supercell, of 280 atoms whose images lie 16.2 Å apart, and corrected them likewise. That changed their energies by −0.03 eV at +1, +0.01 eV at 0 with the electron trapped and −0.04 eV at −1. The results include those changes, while the structures and the relaxation that follows a capture are the first cell's. Any other charge takes the change of the nearest one that was repeated without a trapped carrier. Counting from the valence-band top, the first cell alone gave (+1/0) at 3.07 eV. Not all of that is settled.", "It isn't known whether the defect can turn negative.", "At a charge of +1, it has 6 O at 1.83 to 1.92 Å, where Sn had 6 O at 2.03 to 2.11 Å. At a charge of 0 the defect has the localised electron. 27% of its orbital is on one As, with 56% in all on six O nearby. The As's 6 bonds to O, of 1.83 to 1.92 Å, lengthen by between 0.02 and 0.29 Å.", "At a charge of −1 it or the atoms near it can rearrange, but the best such structure that was found misses being stable by 0.15 eV where it comes nearest: it has 4 O at 1.86 to 2.21 Å, where Sn had 6 O at 2.03 to 2.11 Å (of which 2 O are now 2.49 Å away).", "These energies put the crystal 7 meV per atom above its competing phases of other formulas, which is within the functional's error, so it is taken as level with them, which narrows the chemical potentials' range or fixes them.", "The following capture's numbers are only for information, and aren't settled, since the energy of one of its two charges isn't. At a charge of 0 the defect can capture a hole from the valence-band top, which frees 3.11 eV. The atoms then move, by 2.2 amu^½ Å in mass-weighted distance, and give 1.38 eV to phonons, so the emission peaks at 1.74 eV. Of that relaxation, 0.28 eV is the correction for the cell's size, mostly for the ions' polarisation beyond it. The motion and its forces are only those within the cell. By the forces that set off that motion, the phonons' mean energy is 55 meV, and so the Huang–Rhys factor is 25. That makes the band 0.65 eV wide at half its height in the cold, and 0.73 eV at 300 K. The two states' parabolas cross 0.55 eV up, which is the classical barrier to capture without light. Any error in HSE06's gap passes into these energies.", "At a charge of 0 the electron is loosely trapped. In our tests such ones came out up to 1.1 eV deeper than in HSE06, so that charge's energy and levels aren't settled.", "These numbers aren't settled, and are only for information. With the Fermi level at the valence-band top, the formation energy came out at 1.00 eV at a charge of 0. A localised carrier's energy is from an orbital of the distorted cell without it, and moves with its band edge from r²SCAN to HSE06. Counted from the valence-band top, the runs put the level (+1/0) at 3.11 eV.", "O₂ is taken as no richer than at 1000 K and 1 bar, and all else is at 0 K. With the Fermi level less than 2.12 eV above the valence-band top its energy is below zero, so it would form until it had pushed the Fermi level back.", "HSE06 often makes so wide a gap too narrow, by a few tenths of an eV or, in the widest, by over 2 eV, so levels may lie further from one edge or both than is given, and one just inside the true gap may be missed. The edges' error also passes into the formation energies of charged states, and of those with a shallow or localised carrier.", "The chemical potentials rest on energies at 0 K in r²SCAN, by our DFT code, of the elements, the host and any competing phases, each relaxed within its symmetry and searched for lower magnetic states in small cells. Those phases were picked from lists of known and predicted crystals by earlier calculations and learned potentials' estimates, so one may have been missed. Unmeasured cells that seem to be only the host with a little of the guest weren't counted.", "The potentials depend on a compound of which our lists have no measured structure. If it isn't really so stable, the defect would usually cost less."], "on HSE06": ["Our DFT code then relaxed the perfect cell and three of the defect's structures in HSE06, on the same lattice. The perfect cell's atoms moved by up to 0.02 Å, which gained 0.13 eV, and the defect's structures were given the same moves beforehand. The valence-band top and the gap of 3.31 eV are HSE06's by our DFT code for the crystal's own cell, whose atoms were relaxed likewise, but on a k-mesh and with its symmetry kept. That widened the gap by 0.04 eV.", "At each structure's end our DFT code searched for a lower electronic state, with the net spin free. The atoms were held in that search, so it can miss a state that is lower only once they have moved. For the states that count it found none more than 0.03 eV lower.", "With r²SCAN, VASP also relaxed the states that are stable or nearly so in a larger supercell, of 280 atoms whose images lie 16.2 Å apart, and corrected them likewise. That changed their energies by −0.03 eV at +1, +0.01 eV at 0 and −0.04 eV at −1. HSE06 wasn't run in that cell, and its energies at those charges are given the same changes. Any other charge takes the change of the nearest one that was repeated without a trapped carrier. Where its own electron is spread and not trapped, that state takes the change of the one without it.", "As the Fermi level rises through the gap, the defect's charge goes from +1 to 0. (+1/0) is shallow: no deeper state of its electron was found, and a hydrogen-like model with a calculated band mass of 0.25 free-electron masses binds it by roughly 0.028 eV. No negative state was found to be stable in the gap (but no starting structure put a second electron into the first one's distortion).", "Counting from the valence-band top, the study from r²SCAN's energies, in HSE06's gap of 3.27 eV on r²SCAN's structure, has (+1/0) at 3.11 eV. That study's energy at a charge of 0 isn't plain r²SCAN's, whose self-interaction tends to spread a carrier. The trapped electron's energy is taken from its orbital, as calculated in the same structure without that carrier. Not all of that study's levels are settled.", "At a charge of +1, it has 6 O at 1.82 to 1.91 Å, where Sn had 6 O at 2.02 to 2.10 Å.", "At a charge of −1 it can rearrange, but the best such structure that was found misses being stable by 0.18 eV where it comes nearest: it has 4 O at 1.84 to 2.21 Å, where Sn had 6 O at 2.02 to 2.10 Å (of which 2 O are now 2.52 Å away).", "The defect's own relaxation in HSE06 gained 0.02 eV at +1, 0.01 eV at 0 and 0.02 eV at −1.", "A shallow level's depth isn't the hybrid's own, since the model takes the mass and permittivity that the study in r²SCAN used. HSE06 often makes so wide a gap too narrow, by a few tenths of an eV or, in the widest, by over 2 eV, so levels may lie further from one edge or both than is given, and one just inside the true gap may be missed."], "on DD-RSH-CAM": ["Our DFT code then relaxed the perfect cell and three of the defect's structures in DD-RSH-CAM, on the same lattice. The perfect cell's atoms moved by up to 0.04 Å, which gained 0.55 eV, and the defect's structures were given the same moves beforehand. The valence-band top and the gap of 4.78 eV are DD-RSH-CAM's by our DFT code for the crystal's own cell, whose atoms were relaxed likewise, but on a k-mesh and with its symmetry kept. That widened the gap by 0.08 eV. DD-RSH-CAM's share of exact exchange falls from 100% at short range to 24% at long range, which is the inverse of the crystal's electronic permittivity, and is half way between at 0.3 Å.", "At each structure's end our DFT code searched for a lower electronic state, with the net spin free. The atoms were held in that search, so it can miss a state that is lower only once they have moved. For the states that count it found none more than 0.03 eV lower.", "With r²SCAN, VASP also relaxed the states that are stable or nearly so in a larger supercell, of 280 atoms whose images lie 16.2 Å apart, and corrected them likewise. That changed their energies by −0.03 eV at +1, +0.01 eV at 0 and −0.04 eV at −1. DD-RSH-CAM wasn't run in that cell, and its energies at those charges are given the same changes. Any other charge takes the change of the nearest one that was repeated without a trapped carrier. Where its own electron is spread and not trapped, that state takes the change of the one without it.", "As the Fermi level rises through the gap, the defect's charge goes from +1 to −1. (+1/−1) lies 4.62 eV above the valence-band top and 0.16 eV below the conduction-band bottom. It takes more than one electron at once (negative U), and there the charge 0 lies 0.13 eV higher by a hydrogen-like estimate.", "Counting from the valence-band top, the study from r²SCAN's energies, in HSE06's gap of 3.3 eV, has (+1/0) at 3.11 eV. That puts (+1/0) 0.16 eV below HSE06's conduction-band bottom. That study's energy at a charge of 0 isn't plain r²SCAN's, whose self-interaction tends to spread a carrier. The trapped electron's energy is taken from its orbital, as calculated in the same structure without that carrier. Not all of that study's levels are settled.", "At a charge of +1, it has 6 O at 1.81 to 1.89 Å, where Sn had 6 O at 2.01 to 2.09 Å. At a charge of −1, it has 4 O at 1.79 to 2.23 Å, where Sn had 6 O at 2.01 to 2.09 Å (of which 2 O are now 2.59 Å away).", "The defect's own relaxation in DD-RSH-CAM gained 0.03 eV at +1, 0.06 eV at 0 and 0.08 eV at −1.", "No starting structure put a second electron into the first one's distortion, so a state with two may lie lower than any here, which would deepen its level or add one.", "A charge of 0 came out stable in r²SCAN, and here its energy is only an estimate, so the level that skips it may be false.", "In our tests on oxides of Zn, Cd or main-group metals, DD-RSH-CAM's gap was usually wider than the measured one, in nine of them by 0.7 eV on average. So this gap may be too wide, and levels may lie nearer one edge or both than is given."]}, "run_times": ["HSE06 single point, with a search for lower states, in our DFT code (112 atoms): 18 s on one H100.", "HSE06 relaxation, with a search for lower states, in our DFT code (112 atoms): 21 s on one H200.", "HSE06 band edges of the host in our DFT code (28 atoms): 30 s on 16 vCPUs (AMD EPYC).", "HSE06 relaxation of the host's own cell in our DFT code (28 atoms): 87 s on 8 vCPUs (AMD EPYC).", "HSE06 band edges of the host in our DFT code (28 atoms): 61 s on 8 vCPUs (AMD EPYC).", "HSE06 relaxation, with a search for lower states, in our DFT code, 3 runs (112 atoms): 440 to 3,315 s each on 16 vCPUs (AMD EPYC, Intel Xeon).", "DD-RSH-CAM single point, with a search for lower states, in our DFT code (112 atoms): 419 s on 16 vCPUs (AMD EPYC).", "DD-RSH-CAM relaxation, with a search for lower states, in our DFT code, 4 runs (112 atoms): 544 to 5,936 s each on 16 vCPUs (AMD EPYC, Intel Xeon).", "DD-RSH-CAM band edges of the host in our DFT code (28 atoms): 41 s on 16 vCPUs (AMD EPYC).", "DD-RSH-CAM relaxation of the host's own cell in our DFT code (28 atoms): 169 s on 8 vCPUs (Intel Xeon).", "DD-RSH-CAM band edges of the host in our DFT code (28 atoms): 123 s on 8 vCPUs (AMD EPYC).", "HSE06 single point of a reference in our DFT code, 2 runs (2 atoms): 22 to 57 s each on 8 vCPUs (AMD EPYC).", "r²SCAN single point, with a search for lower states, in our DFT code, 3 runs (112 atoms): 63 to 161 s each on 16 vCPUs (Intel Xeon).", "r²SCAN single point of a reference in our DFT code, 2 runs (2 atoms): 3 to 6 s each on 8 vCPUs (AMD EPYC)."]}